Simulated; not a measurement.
{"formula": "Ca5(BO3)3F", "space_group": "Cm", "property": "refractive index and optical absorption", "method": {"name": "r²SCAN by independent particles, moved to HSE06's gap, without excitons, local fields, phonons or spin–orbit coupling", "program": "dft", "known_error": "In our tests on 54 crystals with direct gaps over 1.2 eV, it missed the refractive index measured below the gap by 3% on average, while Abbe numbers were about a quarter too high, and absorption near the edge was often only half the measured."}, "notes": ["The onsets share the error of HSE06's gap. In our tests on 19 crystals other than halides to which it gave over 6 eV, HSE06 missed the measured gap, mostly an edge of absorption, by 0.65 eV on average, and was usually too narrow.", "The remaining notes are on the crystal's structure and ground state.", "The gap in r²SCAN is typically 20 to 30% too narrow, by our tests."], "values": {"refractive_index_at_long_wavelengths": 1.65, "electronic_permittivity": 2.71, "refractive_index_at_589_nm": 1.66, "refractive_index_at_589_nm_by_polarisation": {"at 15° from c": 1.64, "along b": 1.67, "at 26° from a": 1.68}, "birefringence_at_long_wavelengths": 0.04, "birefringence_at_589_nm": 0.042, "abbe_number": 63, "onset_of_direct_absorption_at_1_per_μm_eV": 6.98, "onset_above_band_gap_eV": 0.93, "onset_of_direct_absorption_at_10_per_μm_eV": 7.89, "direct_absorption_at_589_nm_per_μm": 0, "efficiency_of_an_ideal_solar_cell_0.5_μm_thick_by_direct_absorption_percent": 0.0}, "measured": ["Measured: size of the birefringence 0.053 (single crystal, at 589 nm)."], "structure": {"cell": {"a": 8.122, "b": 16.041, "c": 3.534, "beta": 100.77}, "sites": [["Ca", "2a", 0, 0, 0], ["Ca", "4b", 0.1121, 0.3823, 0.2932], ["Ca", "4b", 0.2351, 0.1783, 0.6358], ["B", "2a", 0.3542, 0, 0.6757], ["B", "4b", 0.4194, 0.304, 0.0494], ["O", "2a", 0.1823, 0, 0.587], ["O", "4b", 0.057, 0.1453, 0.0601], ["O", "4b", 0.264, 0.3272, 0.8474], ["O", "4b", 0.4321, 0.2282, 0.2367], ["O", "4b", 0.4413, 0.0742, 0.721], ["F", "2a", 0.7952, 0, 0.3927]], "relaxed_in": "r²SCAN", "starting_structure": "a measured one from the Crystallography Open Database"}, "ground_state": {"method": "r²SCAN", "program": "dft", "energy_above_hull_meV_per_atom": 4, "magnetic_order": "none"}, "notes_on_the_results": {"notes": ["Every transition is moved up by 1.14 eV, which makes the least direct gap 6.04 eV, as in HSE06. That is also its band gap.", "The transition across r²SCAN's least direct gap, at Γ, is forbidden or nearly so: its Kane energy 2|p|²/m is under 0.01 eV. The first transition at that point whose mean Kane energy is 1 eV or more lies 0.94 eV higher.", "Direct absorption that is under 1 per μm, but can still matter in a thick piece, begins at the least direct gap of 6.04 eV.", "Some polarisation reaches 1 per μm at 6.92 eV, and at 7.33 eV all of them do, a spread of 0.41 eV.", "Up to 13 eV, the mean ε₂, smoothed, has peaks of 3.6 at 9.7 eV and 3.6 at 11.8 eV."]}, "run_times": {"this_property": ["HSE06 single point with band energies (18 atoms, 24 k-points, bands at 1 k-point): 41 s on 16 vCPUs (AMD EPYC).", "r²SCAN single point with independent-particle optics, 2 runs (18 atoms, 81 k-points): 40 s (1 k-point for the optics, 58 empty bands) and 8.9 min (76 empty bands) on 4 vCPUs (Intel Xeon).", "Together these used 49 vCPU-minutes."]}}